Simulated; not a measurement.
{"series": "Rh on Sb's site in different crystals", "what_changes": "the host, in order of its band gap", "about": "These values are gathered from the members' own records, and the series may have further members that aren't given here. A pair of members is compared in the methods that have both. The methods disagree on it if two put it in opposite orders, each by more than any stated margin, and it's otherwise too close to tell if one is within that margin. Signs are counted likewise. A percentage is null where the mean size is within the margin. Agreement between methods doesn't show that they're right.", "quantities": [{"quantity": "formation energy from the elements at 0 K, with the Fermi level in mid-gap, in eV", "methods_and_checks": ["The guest comes from its element at 0 K, and any atom that it replaces returns to its own, so no compound limits their chemical potentials. The Fermi level is in the middle of HSE06's gap, and each method has its own lowest charge there. The elements have r²SCAN's structures and magnetic orders in each method, but for weak moments and moves worth under 0.05 eV, and any change that r²SCAN found in a larger supercell is added in each. Unless it's noted otherwise, the r²SCAN and rev-vdW-DF2 values are VASP's, shifted by our DFT code's difference from it on single points in r²SCAN. The HSE06 value comes from the same code and supercells as its levels, with no dispersion forces. The rev-vdW-DF2 value comes from single points in VASP on r²SCAN's structures and spins, at each charge within 0.5 eV of the lowest in r²SCAN. HSE06's and rev-vdW-DF2's formation energies haven't been checked against measurements."], "members": [{"member": "Sb2Te3 (R-3m)", "note": "HSE06's value rests on elemental Rh, and a hybrid is poorly suited to a metal with partly filled d bands.", "r²SCAN+rVV10": -0.22, "HSE06": -0.81, "rev-vdW-DF2": -0.05}, {"member": "BiSbTe3 (P2/m)", "note": "HSE06's value rests on elemental Rh, and a hybrid is poorly suited to a metal with partly filled d bands.", "r²SCAN+rVV10": -0.03, "HSE06": -0.64, "rev-vdW-DF2": 0.13}], "agreement": {"margin": 0.1, "all methods": {"on_each_member's_sign": {"agree": 0, "disagree": 1, "too_close_to_tell": 1}, "on_each_pair's_order": {"agree": 1, "disagree": 0}}, "HSE06 against r²SCAN+rVV10": {"on_each_member's_sign": {"agree": 1, "disagree": 0, "too_close_to_tell": 1}, "on_each_pair's_order": {"agree": 1, "disagree": 0}, "mean_difference": -0.6, "mean_absolute_difference_as_percent_of_the_mean_size": 480.0, "mean_absolute_difference_in_changes_between_members_as_percent_of_their_mean_size": 10.5}, "rev-vdW-DF2 against r²SCAN+rVV10": {"on_each_member's_sign": {"agree": 0, "disagree": 0, "too_close_to_tell": 2}, "on_each_pair's_order": {"agree": 1, "disagree": 0}, "mean_difference": 0.165, "mean_absolute_difference_as_percent_of_the_mean_size": 132.0, "mean_absolute_difference_in_changes_between_members_as_percent_of_their_mean_size": 5.3}}}]}